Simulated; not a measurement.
{"formula": "CaWO4", "space_group": "I4_1/amd", "property": "electronic permittivity and Born charges", "method": {"name": "HSE06 perturbation theory, with the ions held, on the structure from r²SCAN", "program": "dft", "known_error": "In our tests of HSE06 on 19 crystals without moments, the electronic permittivity was typically 2% from the measured one, and at worst 35% too low."}, "notes": ["The indices and the reflectance, at normal incidence, hold well below the gap and above the vibrations, and the polarisability is by Clausius and Mossotti's relation. A single permittivity is a mean over directions, and the single index and the reflectance follow from the mean electronic permittivity. The principal indices are listed lowest first, and the birefringence is their spread.", "Tensors have x along a and y in the plane of a and b, and a Born tensor is that of the atom at its site's listed position, with a row for each direction of the field.", "The structure's stability wasn't tested in HSE06.", "The values leave out spin–orbit coupling.", "The remaining notes are on the crystal's structure and ground state.", "In a wide-gap oxide of Ti, V, Nb, Ta, Mo or W, the gap in r²SCAN is typically 0 to 15% below the measured edge of absorption, by our tests."], "caution": "The crystal's structure or ground state is in some doubt; see the notes after the results.", "values": {"electronic_permittivity": 3.0, "refractive_index": 1.73, "principal_refractive_indices": [1.709, 1.709, 1.774], "birefringence": 0.065, "reflectance_below_the_gap": 0.072, "electronic_polarisability_Å3_per_formula_unit": 8.6, "electronic_permittivity_tensor": [[2.92, 0, 0], [0, 2.92, 0], [0, 0, 3.15]], "born_charges_e": [{"site": "Ca", "mean": 2.78, "tensor": [[2.66, 0, 0], [0, 2.66, 0], [0, 0, 3.03]]}, {"site": "W", "mean": 3.78, "tensor": [[3.67, 0, 0], [0, 3.67, 0], [0, 0, 4.01]]}, {"site": "O", "mean": -1.64, "tensor": [[-0.78, 0, 0], [0, -2.38, -0.96], [0, -0.94, -1.76]]}]}, "measured": ["Measured on CaWO4 (scheelite, I41/a): electronic permittivity 3.65 (in the basal plane).", "Measured on CaWO4 (I41/a): refractive index 1.92 (at 430 nm).", "Measured on CaWO4 (tetragonal, I41/a): refractive index 1.92 (anisotropic).", "Measured on CaWO4 (scheelite, I41/a): refractive index 1.918 (at 589 nm).", "Measured on CaWO4 (scheelite, I41/a): size of the birefringence 0.017 (at 589 nm).", "Measured on CaWO4 (scheelite, I41/a): size of the birefringence 0.017 (single crystal, natural gem mineral).", "Measured on CaWO4 (scheelite, I41/a): size of the birefringence 0.016 (at 589 nm, natural)."], "structure": {"origin_choice": 2, "cell": {"a": 7.367, "c": 6.648}, "sites": [["Ca", "4a", 0, 0.75, 0.125], ["W", "4b", 0, 0.25, 0.375], ["O", "16h", 0, 0.06, 0.2103]], "relaxed_in": "r²SCAN", "starting_structure": "a guess, made by putting other elements into a known structure and scaling its cell"}, "ground_state": {"method": "r²SCAN", "program": "dft", "energy_above_hull_meV_per_atom": 55, "magnetic_order": "none"}, "notes_on_the_results": {"notes": ["The remaining notes are on the crystal's structure and ground state.", "The crystal lies 55 meV per atom above another structure of this formula, a measured one (COD 9009627) in space group I4_1/a."]}, "run_times": {"this_property": ["HSE06 single point (12 atoms, 3×3×3 k-mesh): 21 s on 16 vCPUs (Intel Xeon).", "HSE06 DFPT permittivity and Born charges with their ground state (12 atoms, 3×3×3 k-mesh, further k-points of its own for the field's response): 23 s on 16 vCPUs (AMD EPYC).", "Together these used 12 vCPU-minutes."]}}